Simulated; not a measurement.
{"formula": "CuGaS2", "space_group": "I-42d", "property": "the optical frequencies, with the atoms that move in each", "method": {"name": "lattice dynamics at Γ, starting from the crystal as relaxed in PBE0", "program": "our DFT code", "run_in": "PBE0", "as_run": ["Our DFT code calculated the vibrations at Γ by perturbation theory in PBE0, for the relaxed crystal. The force constants come from a coarser k-mesh than usual, and are corrected by the change that r²SCAN shows between the two."], "in_general": "The harmonic frequencies at the zone centre of the primitive cell are calculated in the ground state's own method and magnetic order, for a metal or an insulator. They leave out the longitudinal shift, anharmonicity and the rest of the zone, so they can't show that a crystal is stable. Against 15 or more crystals' measurements, r²SCAN's and HSE06's highest frequency was typically 2 or 3% off, more if soft. Our DFT code gives the force constants, or VASP the forces on displaced atoms, from which our own scripts take them. The scripts impose the crystal's symmetry and the acoustic sum rule, and find the modes."}, "notes": ["Our DFT code calculated the vibrations at Γ by perturbation theory in PBE0, for the relaxed crystal. The force constants come from a coarser k-mesh than usual, and are corrected by the change that r²SCAN shows between the two."], "values": {"lowest_optical_vibration_at_Γ_in_cm⁻¹": 81, "highest_vibration_at_Γ_without_the_longitudinal_shift_in_cm⁻¹": 367}, "structure": {"cell": {"a": 5.358, "c": 10.529}, "sites": [["Cu", "4a", 0, 0, 0], ["Ga", "4b", 0, 0, 0.5], ["S", "8d", 0.2553, 0.25, 0.125]], "relaxed_in": "PBE0", "starting_structure": "a measured one from the Crystallography Open Database"}, "notes_on_the_results": {"notes": ["Optical vibrations at Γ in cm⁻¹, each with the element that has the largest share of its kinetic energy: 81 (×2, 77% Cu), 100 (53% Cu), 102 (81% Cu), 121 (×2, 51% Ga), 168 (×2, 48% Ga), 203 (69% Ga), 249 (75% S), 259 (×2, 81% S), 285 (100% S), 311 (100% S), 331 (×2, 64% S), 357 (81% S), 360 (100% S), 362 (×2, 82% S), 367 (83% S). In a polar crystal these are the transverse frequencies.", "Each element's frequency in cm⁻¹, if one of its atoms moved in every primitive cell, all in step, with the other atoms held, as a root mean square over sites and directions: Cu 126, Ga 208 and S 296. The root mean square of all the frequencies at Γ, with the three acoustic ones as zero, is 242 cm⁻¹."]}, "run_times": {"this_calculation": ["Our DFT code, PBE0 DFPT Γ-point phonons with their ground state (8 atoms, 32 k-points): 3.9 min on 16 vCPUs (AMD EPYC).", "Our DFT code, r²SCAN DFPT Γ-point phonons with their ground state (8 atoms, 32 k-points): 1.7 min on 4 vCPUs (Intel Xeon).", "Our DFT code, r²SCAN DFPT Γ-point phonons with their ground state (8 atoms, 147 k-points): 94 s on 16 vCPUs (AMD EPYC).", "Together these used 94 vCPU-minutes."]}}